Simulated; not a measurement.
{"material": "amorphous Ta₄₇Lu₂₇Hf₂₆ oxide", "nominal_atomic_percent": {"Hf": 8.39, "Lu": 8.71, "O": 67.74, "Ta": 15.16}, "how_its_cells_were_made": "The learned potential PET-MAD-S 1.6 cooled 6 melts of about 100 atoms (starting temperature 4400 to 4500 K) at 98 to 99 K/ps, with its pressure corrected to DFT's, to 45% of their starting temperature, and then to 300 K in a few ps. VASP, in r²SCAN+rVV10 without spin, then relaxed each glass's atoms and volume at 0 K. Springs kept the hot anions from pairing. So fast a quench leaves more disorder than a real glass has, and the composition may really crystallise or unmix.", "cells": 6, "density": {"method": "The volume that VASP's r²SCAN+rVV10 gave after the learned potential's quench.", "known_error": "It was 4% from the measured density (root mean square) in 45 oxide glasses and dense films.", "g_per_cm3": 8.61}, "thermal_conductivity": {"method": "Calculated by the harmonic theory of Allen and Feldman, in r²SCAN+rVV10 without spin, by our plane-wave PAW DFT code. That relaxed each cell's atoms again at its volume, to 0.003 eV/Å, and found its force constants by perturbation theory, at 500 eV and Γ. They were interpolated to 4×4×4 wavevectors, with the long-ranged forces of the Born charges. A mode's diffusivity sums its couplings to the others by the heat flux, and we gave that sum's delta function a Gaussian's standard deviation of 1.1 meV, which is four spacings of the lower half of the modes. The modes have Bose–Einstein statistics, and the structure is frozen at every temperature. Anharmonicity, the long free paths of sound waves, any electrons' heat and a film's interfaces are left out.", "known_error": "It usually reads low, and it failed its check on films. For about 55 bulk oxide glasses at room temperature, it gave a median 0.8 of the measured value, and 0.65 to 1.1 for eight in ten. About a quarter of those were measured as diffusivities, which we multiplied by our own heat capacities. For 19 oxide and nitride films the median was 0.8 too, but that range was 0.5 to 1.6, and it predicted the changes between one laboratory's films no better than assuming none. In–Zn and In–Ga–Zn oxides read 0.45 to 0.75, and no oxide of Hf or Zr could be checked. Other temperatures are nearly unchecked, and the cold values can be much lower still, as Si₃N₄'s was at 100 K.", "numerical_tests": "In tests on three to fourteen oxide cells each, other k-points, a higher cutoff or HSE06 moved the value at 300 K by under 2%. Twice the atoms moved Al₂O₃'s by 2%, and SiO₂'s by −1 ± 8%. VASP's force constants, with our own sum, agreed within 3% in two cells.", "cautions": ["Some of these results are doubtful; see the notes after them."], "at_300_k_w_per_m_k": 0.711, "its_standard_error_over_the_cells": 0.009, "by_cell_at_300_k_w_per_m_k": {"1": 0.705, "2": 0.723, "3": 0.725, "4": 0.736, "5": 0.701, "6": 0.676}, "thermal_diffusivity_at_300_k_mm2_per_s": 0.3, "by_temperature_w_per_m_k": {"100 K": 0.362, "150 K": 0.489, "200 K": 0.586, "250 K": 0.658, "300 K": 0.711, "400 K": 0.779, "500 K": 0.817, "600 K": 0.841}, "notes_on_the_results": {"cautions": ["In cell 3, some interpolated modes away from Γ are imaginary, and are left out."]}}, "minimum_thermal_conductivity": {"method": "Cahill and Pohl's formula, for comparison, with the speeds of sound from Voigt's averages of VASP's r²SCAN+rVV10 elastic constants. For those a learned potential proposed how the ions follow a strain.", "known_error": "For about 75 oxides and nitrides, the value at 300 K was a median 1.0 times the measured one, and 0.7 to 1.6 for eight in ten. Such cells' Young's moduli average about a fifth under the measured ones, so the speeds are probably a tenth low.", "longitudinal_and_transverse_speeds_km_per_s": [4.13, 2.23], "at_300_k_w_per_m_k": 0.79, "at_high_temperature_w_per_m_k": 0.85}, "thermodynamics": {"method": "Our harmonic sums over the same r²SCAN+rVV10 modes of our DFT code, at constant volume.", "known_error": "They weren't checked against measurements. They leave out anharmonicity, expansion, the glass transition and the configurational entropy.", "heat_capacity_j_per_g_k": {"100 K": 0.122, "150 K": 0.177, "200 K": 0.219, "250 K": 0.251, "300 K": 0.275, "400 K": 0.306, "500 K": 0.324, "600 K": 0.335}, "vibrational_entropy_at_300_k_j_per_k_and_mole_of_atoms": 21.1, "zero_point_energy_mev_per_atom": 67.8}, "vibrations": {"method": "Our sums over the same harmonic r²SCAN+rVV10 modes and Allen–Feldman diffusivities of our DFT code, with the cells pooled. A participation ratio is 1 where all atoms share a mode's energy equally.", "known_error": "They weren't checked against measurements. In four cells of various glasses, VASP's wavenumbers agreed within about 5 cm⁻¹ (root mean square). So small a cell describes the lowest band poorly, and overstates a localised mode's participation ratio.", "columns": ["per cent of the modes", "their mean diffusivity in mm²/s", "per cent of the conductivity at 300 K", "their mean participation ratio at Γ", "per cent of the infrared intensity at Γ, by the Born charges of every cell"], "by_wavenumber_per_cm": {"0 to 50": [2.7, 0.633, 7.5, 0.21, 0.1], "50 to 100": [9.4, 0.41, 16.8, 0.24, 0.8], "100 to 150": [10.4, 0.335, 14.9, 0.28, 1.8], "150 to 200": [9.1, 0.269, 10.2, 0.33, 3.3], "200 to 250": [7.4, 0.221, 6.6, 0.34, 5.1], "250 to 300": [6.7, 0.246, 6.3, 0.32, 9.3], "300 to 350": [6.5, 0.277, 6.5, 0.32, 12.7], "350 to 400": [6.8, 0.276, 6.4, 0.32, 10.0], "400 to 450": [6.8, 0.277, 6.0, 0.3, 10.1], "450 to 500": [6.1, 0.259, 4.6, 0.27, 8.8], "500 to 550": [5.0, 0.245, 3.3, 0.23, 6.3], "550 to 600": [4.8, 0.258, 3.0, 0.22, 7.6], "600 to 650": [4.4, 0.255, 2.4, 0.22, 7.4], "650 to 700": [3.5, 0.283, 2.0, 0.22, 5.9], "700 to 750": [2.6, 0.308, 1.4, 0.22, 3.7], "750 to 800": [2.4, 0.31, 1.2, 0.2, 2.6], "800 to 850": [2.1, 0.163, 0.5, 0.14, 1.8], "850 to 900": [1.9, 0.13, 0.3, 0.1, 1.7], "900 to 950": [0.9, 0.06, 0.1, 0.06, 0.8], "950 to 1000": [0.3, 0.031, 0.0, 0.03, 0.3]}}, "dielectric_response": {"method": "Perturbation theory in r²SCAN+rVV10 by our DFT code, on a shifted 2×2×2 mesh, with the ions' part from the harmonic modes at Γ. One soft mode can dominate that part in a cell, so these are medians over every cell.", "known_error": "These weren't themselves checked against measurements. In 356 oxide cells both constants were a median 2% above those of a method in VASP, whose static constant erred by about 25% against measured oxides. That one was 1.6 to 1.8 times too high for five of nine films with much La or Zr, and only 0.4 to 0.6 of the four highest measured constants, those of Nb₂O₅, SrTa₂O₆, LaLuO₃ and a bismuth borate.", "electronic_dielectric_constant": 4.22, "static_dielectric_constant": 19.3, "mean_born_charges_e": {"Hf": 5.06, "Lu": 3.92, "O": -2.42, "Ta": 5.73}}, "run_times": ["r²SCAN+rVV10 relaxation, perturbation theory with a field and Allen–Feldman sums in our DFT code, 6 runs (99 to 102 atoms): 687 to 878 s each on 16 vCPUs (AMD EPYC)."]}